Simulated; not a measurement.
{"formula": "RbNiPuS3", "space_group": "Cmcm", "property": "refractive index and optical absorption", "method": {"name": "r²SCAN by independent particles, moved to HSE06's gap, without excitons, local fields, phonons or spin–orbit coupling", "program": "dft"}, "notes": ["HSE06 can open a false gap in a magnetic chalcogenide, pnictide or intermetallic compound of V, Cr, Fe, Co or Ni that is really a metal, or make a real gap far too wide: in one of our tests three times the measured one.", "Coordinates of k are in the reciprocal axes of the conventional cell.", "The remaining notes are on the crystal's structure and ground state.", "A partly filled 5f shell has several states in r²SCAN, and a calculation can end in one that is up to 0.1 eV per atom above the lowest, with another gap and another ranking of the magnetic orders.", "r²SCAN puts the filled 5f levels of plutonium too high and the empty ones too low, so the real gap may be much wider than r²SCAN's.", "r²SCAN can choose the wrong magnetic order, or give one to a crystal that really has none."], "caution": "Some of these results are doubtful; see the notes after them.", "structure": {"cell": {"a": 3.986, "b": 14.41, "c": 10.369}, "sites": [["Rb", "4c", 0, 0.2609, 0.25], ["Ni", "4c", 0, 0.5347, 0.25], ["Pu", "4a", 0, 0, 0], ["S", "4c", 0, 0.9512, 0.25], ["S", "8f", 0, 0.3812, 0.5658]], "relaxed_in": "r²SCAN", "starting_structure": "a calculated one from the Open Quantum Materials Database"}, "values": {"refractive_index_at_589_nm": null, "onset_of_direct_absorption_at_1_per_μm_eV": null}, "ground_state": {"method": "r²SCAN", "program": "dft", "energy_above_hull_meV_per_atom": 0, "magnetic_order": "ferrimagnetic", "kind_of_order_is_decided_in_this_method": false}, "notes_on_the_results": {"notes": ["The unshifted direct gap is under 0.15 eV. The dipoles grow as one over that gap, and a shift doesn't shrink them, so the absorption near the edge can be far too high. So none of the figures in these notes is given as a value.", "Optical spectrum by independent particles, in the DFT code with r²SCAN, without excitons, local fields, phonons or spin–orbit coupling. Every transition is moved up by 0.49 eV, which makes the least direct gap 0.63 eV, as in HSE06. The band gap in HSE06 is 0.43 eV, and without phonons nothing is absorbed between the two.", "The transition across r²SCAN's least direct gap, at the zone-boundary point k = (0, 1, 0), is weak: its Kane energy 2|p|²/m is 0.29 eV, as a mean over polarisations (0.17 along a, 0.00 along b and 0.69 along c). That is summed over the 2 transitions within about 0.03 eV of the lowest. The first one at that point whose mean Kane energy is 1 eV or more lies 2.97 eV higher. But absorption is strong just above that gap, from transitions at other k-points, so this one doesn't describe the edge, which is given no Kane energy.", "Averaged over polarisations, absorption reaches 1 per μm (10⁴ cm⁻¹) at 0.63 eV, which is 0.20 eV above the band gap of 0.43 eV, and 10 per μm at 0.68 eV. At 589 nm (2.10 eV) it is 18 per μm.", "Some polarisation reaches 1 per μm at 0.63 eV, and at 1.11 eV all of them do, a spread of 0.48 eV. By axis, it is first reached at 0.64 eV along a, 1.11 eV along b and 0.63 eV along c.", "Up to 8 eV, the mean ε₂, smoothed by 0.1 eV, has peaks of 9.0 at 0.7 eV, 8.5 at 1.4 eV and 5.8 at 4.4 eV.", "With the ions held, the mean permittivity is 11.21 in the static limit, for a long-wave index of 3.35 and a birefringence of 1.832. At 589 nm the mean refractive index is 2.20 (2.85 along a, 2.22 along b and 1.73 along c), with a birefringence of 1.113. That photon's energy lies above the direct gap, so the index there is the real part of a complex one, and can change fast with the wavelength. The mean index doesn't rise from 656 nm to 486, where it is 2.35 and 1.93, so it has no Abbe number.", "Sunlight (AM1.5G) offers 66.8 mA/cm² above the band gap of 0.43 eV, of which a film 500 nm thick on a mirror, with no reflection at its front, absorbs 61.3 by direct transitions. With only the radiative loss of a perfect absorber with that gap, the film's efficiency would be 10.2%.", "The shift exceeds the gap that it corrects, so the strength of the absorption near the edge is uncertain. In a magnet one shift for all transitions is crude, and those within an ion's own shell, which colour many such crystals, are missing. With Pu, spin–orbit coupling could lower the edge by anything from almost nothing to about 1.2 eV, and no value from this spectrum is corrected for that. If p, d or f levels of Pu form a band edge, spin–orbit coupling mixes them, which can brighten a weak or forbidden transition, though not one that parity forbids, and can shrink the spread between polarisations. r²SCAN misplaces the f levels of Pu, so the transitions from or to them are unreliable.", "The remaining notes are on the crystal's structure and ground state.", "The ground state's moments on plutonium are the spins alone, without the orbital moments that spin–orbit coupling brings. The real moments on plutonium, and their order, may be quite different, or they may vanish.", "The magnetic order is undecided, since the lowest states are too close to rank with confidence."], "on_the_method": {"known_error": "Our tests don't cover a spectrum that fails its checks."}}, "run_times": {"this_property": ["HSE06 single point with band energies, 3 runs (12 atoms, 24 k-points, spin-polarised): from 7.0 min (bands at 6 k-points) to 9.4 min (bands at 5 k-points) on 16 vCPUs (Intel Xeon), summing to 25 min.", "PBEsol+U single point, 2 runs (12 atoms, 10 k-points, spin-polarised): 13 s to 2.4 min each on 4 vCPUs (Intel Xeon).", "PBEsol+U search for the lowest filling of the orbitals (12 atoms, 10 k-points, spin-polarised, light settings): 3.2 min on 4 vCPUs (Intel Xeon).", "HSE06 single point with band energies, with its SCF unconverged, 2 runs (12 atoms, 24 k-points, bands at 5 k-points, spin-polarised): 2.1 to 4.4 min each on 16 vCPUs (Intel Xeon).", "r²SCAN single point with independent-particle optics, 2 runs (12 atoms, 320 k-points, spin-polarised): 2.8 min (1 k-point for the optics, 50 empty bands) and 17 min (89 empty bands, k·p interpolation between the k-points) on 16 vCPUs (Intel Xeon).", "Together these used 14 vCPU-hours."]}}